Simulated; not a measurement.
{"formula": "Ba6Cu2Zn", "space_group": "Immm", "property": "relaxed structure and formation energy", "method": {"name": "r²SCAN", "program": "dft", "known_error": "On alloys and other crystals with few anions or none in our tests, it missed measured formation enthalpies by 0.05 eV per atom and volumes by 1.5% on average. Its competing phases and elements may have used any of our builds. Put on one zero, their energies agreed within 0.13 meV per atom in nine of ten, but about one magnetic run in fifty ended in another state."}, "notes": ["The hull is built from a list of measured and predicted phases of these elements, in the same method. Most of those were relaxed by a learned potential and then loosely by DFT, which in a few left the potential's cell as it was.", "In our tests the cohesive energies of 22 transition metals missed by 0.4 eV per atom on average, and a compound carries its elements' errors in proportion.", "The states at the Fermi level are averaged over about 0.1 eV.", "A label such as Ba1 counts that element's sites, in the structure's order.", "The formation energy is relative to bcc Ba, fcc Cu and hcp Zn.", "Our list of phases has no other structure of this formula, so none was compared.", "r²SCAN can give a metal moments that are too large, or that the real one lacks, and can choose the wrong order."], "structure": {"cell": {"a": 11.71, "b": 10.848, "c": 11.711}, "sites": [["Ba", "8l", 0, 0.18, 0.1647], ["Ba", "8m", 0.3242, 0, 0.2452], ["Ba", "8n", 0.3317, 0.2738, 0], ["Cu", "4e", 0.1725, 0, 0], ["Cu", "4i", 0, 0, 0.3969], ["Zn", "2b", 0, 0.5, 0.5], ["Zn", "2d", 0.5, 0, 0.5]], "relaxed_in": "r²SCAN", "before_relaxation": {"source": "a guess, made by putting other elements into a known structure and scaling its cell", "space_group": "Immm", "cell": {"a": 10.672, "b": 11.149, "c": 12.333}, "sites": [["Ba", "8l", 0, 0.1996, 0.1669], ["Ba", "8m", 0.3062, 0, 0.2499], ["Ba", "8n", 0.3126, 0.2858, 0], ["Cu", "4e", 0.1703, 0, 0], ["Cu", "4i", 0, 0, 0.3727], ["Zn", "2b", 0, 0.5, 0.5], ["Zn", "2d", 0.5, 0, 0.5]]}}, "values": {"formation_energy_eV_per_atom": -0.004, "energy_above_hull_meV_per_atom": 63, "cohesive_energy_eV_per_atom": 2.39, "band_gap_eV": 0.0, "states_at_fermi_level_per_eV_per_atom": 0.63, "unenhanced_sommerfeld_coefficient_mJ_per_K2_per_mol_of_atoms": 1.48, "density_g_per_cm3": 4.54, "volume_Å3_per_atom": 41.32, "magnetic_order": "ferrimagnetic", "kind_of_order_is_decided_in_this_method": true, "net_moment_μB_per_formula_unit": 0.06, "dimensions_of_bonding": 3, "is_polar": false, "nearest_neighbours_Å": {"Cu–Cu": 2.41, "Ba–Cu": 3.35, "Ba–Zn": 3.53}, "neighbours": {"Ba1": "3 Cu (1 at 3.35 and 2 at 3.41 Å), 10 Ba at 3.86 to 4.45 Å and 1 Zn at 3.97 Å", "Ba2": "2 Cu at 3.38 and 4.19 Å, 2 Zn at 3.53 and 3.63 Å and 9 Ba at 4.12 to 4.37 Å", "Ba3": "3 Cu (2 at 3.37 and 1 at 3.51 Å), 1 Zn at 3.56 Å and 5 Ba (1 at 3.94, 2 at 4.13 and 2 at 4.27 Å)", "Cu1": "8 Ba (2 at 3.38, 4 at 3.41 and 2 at 3.51 Å)", "Cu2": "1 Cu at 2.41 Å and 8 Ba (2 at 3.35, 4 at 3.37 and 2 at 4.19 Å)", "Zn1": "8 Ba (4 at 3.53 and 4 at 3.56 Å)", "Zn2": "8 Ba (4 at 3.63 and 4 at 3.97 Å)"}, "shortest_distances_of_other_pairs_Å": {"Cu–Zn": 3.83}, "energy_above_that_mixture_meV_per_atom": 63}, "notes_on_the_results": {"notes": ["DFT reaches this structure both by itself and after a learned potential has taken the relaxation's first steps. No distortion of lower symmetry was looked for, except any that an order of spins or orbitals brings, so the crystal may be unstable against one."]}, "run_times": {"relaxation_and_ground_state": ["The learned potential PET-MAD, first guess at the structure, which DFT may not use (18 atoms): 14 s on 4 vCPUs (AMD EPYC).", "r²SCAN single point, 2 runs (18 atoms, 16 k-points, spin-polarised): 43 to 44 s each on 4 vCPUs (AMD EPYC).", "r²SCAN single point, 9 runs (light settings): from 16 s (18 atoms, 72 k-points) to 6.3 min (36 atoms, 32 k-points, spin-polarised) on 16 vCPUs, summing to 17 min.", "r²SCAN relaxation, 7 runs (18 atoms): from 37 s (72 k-points, 5 steps) to 2.2 min (72 k-points, spin-polarised, 5 steps) on 16 vCPUs, summing to 7.9 min.", "r²SCAN single point with band energies (18 atoms, 5×5×5 k-mesh, bands at 70 k-points, spin-polarised): 3.1 min on 16 vCPUs (Intel Xeon).", "Together these used 7.6 vCPU-hours."]}}